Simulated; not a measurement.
{"formula": "CaY2Se3", "space_group": "P-3m1", "property": "Bader charges", "method": {"name": "r²SCAN, with Bader's analysis of the density", "program": "our DFT code", "known_error": "In our tests on over 100 crystals, our DFT code's and VASP's mean charges of an element differed by 0.01 e in the median, and by about 0.3 e at most, in perchlorates, where our DFT code's match a calculation with all the electrons."}, "notes": ["Sites are numbered by element in the order of the structure's list, and are given only where an element's atoms differ by 0.05 e or more.", "A Bader charge is not an oxidation state: in a salt it's usually smaller, and in an alloy it also counts how the atoms share the space.", "Our own script averages the atoms' charges, and gives any maximum of the density on a bond between two like atoms of a non-metal or metalloid to those atoms.", "Electrons between the atoms, as in an electride, count as an atom's unless the density has a maximum there."], "structure": {"cell": {"a": 4.115, "c": 10.051}, "sites": [["Ca", "1a", 0, 0, 0], ["Y", "2d", "1/3", "2/3", 0.3465], ["Se", "1b", 0, 0, 0.5], ["Se", "2d", "1/3", "2/3", 0.8286]], "relaxed_in": "r²SCAN", "starting_structure": "a calculated one from the Open Quantum Materials Database"}, "values": {"mean_charges_e": {"Ca": 1.47, "Y": 1.7, "Se": -1.62}, "charges_of_unlike_sites_e": {"Se1": -1.77, "Se2": -1.55}, "mean_basin_volumes_Å3": {"Ca": 13.7, "Y": 16.3, "Se": 33.7}}, "ground_state": {"method": "r²SCAN", "program": "our DFT code", "energy_above_hull_meV_per_atom": 0, "magnetic_order": "none"}, "run_times": {"this_property": ["Our DFT code, r²SCAN single point with Bader charges (6 atoms, 576 k-points): 13 s on 4 vCPUs (AMD EPYC)."]}}